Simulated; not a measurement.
{"formula": "TaMn5Al4", "space_group": "P4/mmm", "property": "electric field gradients and quadrupole couplings", "method": {"name": "r²SCAN", "program": "dft", "known_error": "In our tests on 74 crystals, none a known magnet or with a U, 83 quadrupole couplings lay typically 10% from the measured ones, but small ones can be far off, and in four salts with nearly degenerate d orbitals Fe's Mössbauer splittings were mostly 1.6 to 3 times too large."}, "notes": ["The gradients are for atoms at rest. Vzz is the tensor's principal value of largest size. A coupling is the size of eQVzz/h, for the isotope's tabulated quadrupole moment Q (Stone, IAEA, INDC(NDS)-0833, 2021). A site's number counts its element's sites in the structure's order.", "Spin–orbit coupling is left out, which can move the gradients at and beside Ta. In our tests it moved some heavy elements' by next to nothing, and Bi's in Bi₂Se₃ by over half.", "The gradients are those of the magnetic state, whose order, uneven filling of the orbitals or slight distortion can give a site a gradient or an asymmetry that the structure's symmetry forbids. Where it makes a site's atoms differ, the largest is given. An NQR line leaves out the hyperfine field of that order, which would split it.", "The remaining notes are on the crystal's structure and ground state.", "r²SCAN can give a metal moments that are too large, or that the real one lacks, and can choose the wrong order.", "r²SCAN's large moments on Mn made several metals' volumes over 5% too large in our tests."], "caution": "Some of these results are doubtful; see the notes after them.", "structure": {"cell": {"a": 2.788, "c": 18.601}, "sites": [["Ta", "1a", 0, 0, 0], ["Mn", "1d", 0.5, 0.5, 0.5], ["Mn", "2h", 0.5, 0.5, 0.1106], ["Mn", "2h", 0.5, 0.5, 0.3079], ["Al", "2g", 0, 0, 0.2124], ["Al", "2g", 0, 0, 0.4038]], "relaxed_in": "r²SCAN", "starting_structure": "a calculated one from the Alexandria database"}, "values": {"sites": {"Ta": {"Vzz_1e21_V_per_m2": -10.5, "asymmetry": 0.0, "isotope": "181Ta", "quadrupole_coupling_size_MHz": 803, "highest_NQR_line_MHz": 172}, "Mn1": {"Vzz_1e21_V_per_m2": 4.83, "asymmetry": 0.0, "isotope": "55Mn", "quadrupole_coupling_size_MHz": 38.5, "highest_NQR_line_MHz": 11.6}, "Mn2": {"Vzz_1e21_V_per_m2": -1.25, "asymmetry": 0.0, "isotope": "55Mn", "quadrupole_coupling_size_MHz": 10.0, "highest_NQR_line_MHz": 3.0}, "Mn3": {"Vzz_1e21_V_per_m2": 5.44, "asymmetry": 0.0, "isotope": "55Mn", "quadrupole_coupling_size_MHz": 43.4, "highest_NQR_line_MHz": 13.0}, "Al1": {"Vzz_1e21_V_per_m2": -0.56, "asymmetry": 0.0, "Vzz_axis": "along c", "isotope": "27Al", "quadrupole_coupling_size_MHz": 1.99, "highest_NQR_line_MHz": 0.597}, "Al2": {"Vzz_1e21_V_per_m2": -0.59, "asymmetry": 0.0, "Vzz_axis": "along c", "isotope": "27Al", "quadrupole_coupling_size_MHz": 2.09, "highest_NQR_line_MHz": 0.627}}}, "ground_state": {"method": "r²SCAN", "program": "dft", "energy_above_hull_meV_per_atom": 44, "magnetic_order": "antiferromagnetic"}, "notes_on_the_results": {"notes": ["By Löwdin's projections, Al1's p orbital along the axis of Vzz holds 0.97 electrons, and the two across it 0.83 each on average; Al2's p orbital along the axis of Vzz holds 0.93 electrons, and the two across it 0.82 each on average. These counts move charge from anions to cations, so they compare only between sites with like neighbours, and to about 0.03 electron. In our tests an imbalance of under 0.2 electron followed the gradient poorly.", "At Ta, Mn1, Mn2 and Mn3, a coarser mesh of k-points may change the gradient by up to a quarter, or by 0.04 × 10²¹ V/m² where it is small.", "The remaining notes are on the crystal's structure and ground state.", "The crystal's relaxation moved far from the starting structure."]}, "run_times": {"this_property": ["r²SCAN single point with electric field gradients, 2 runs (20 atoms, spin-polarised): 34 s (324 k-points) and 39 s (648 k-points) on 16 vCPUs (AMD EPYC).", "r²SCAN single point (20 atoms, 324 k-points, spin-polarised): 44 s on 16 vCPUs (AMD EPYC).", "Together these used 31 vCPU-minutes."]}}